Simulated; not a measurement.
{"formula": "Li2V6O13", "space_group": "C2/m", "property": "plasma frequency and Fermi velocity", "method": {"name": "r²SCAN+U (U = 1 eV on V)", "program": "The DFT code and BoltzTraP2 26.3.1", "known_error": "In our tests on 28 metals, its plasma frequencies missed the measured ones by 13% in the median and were mostly too high, most of all in the magnets Fe and FeSn, at 1.7 and 2.6 times the measured."}, "notes": ["BoltzTraP2 interpolated the bands from 5772 irreducible k-points. The sums over the Fermi surface are at 300 K, without spin–orbit coupling. The plasma frequency is Drude's, unscreened. All electrons are taken to have one mean free path λ, which isn't calculated. Correlations that make electrons heavier are left out.", "These figures depend on the U, and this method can leave a real Mott insulator metallic.", "These are the figures of the magnetic order that is given, and can change much with that order.", "The remaining notes are on the crystal's structure and ground state.", "r²SCAN+U can choose the wrong magnetic order, or give one to a crystal that really has none.", "A U can give moments to a compound with one d electron that really has none, as it does the metal SrVO₃, and VO₂, whose ions really pair."], "caution": "Some of these results are doubtful; see the notes after them.", "structure": {"cell": {"a": 11.85, "b": 3.642, "c": 10.996, "beta": 100.36}, "sites": [["Li", "4i", 0.4048, 0, 0.857], ["V", "4i", 0.0921, 0, 0.6063], ["V", "4i", 0.1445, 0, 0.9514], ["V", "4i", 0.2047, 0, 0.3609], ["O", "2a", 0, 0, 0], ["O", "4i", 0.0689, 0, 0.4285], ["O", "4i", 0.1115, 0, 0.8005], ["O", "4i", 0.1541, 0, 0.2114], ["O", "4i", 0.261, 0, 0.5963], ["O", "4i", 0.3186, 0, 0.9929], ["O", "4i", 0.3751, 0, 0.3739]], "relaxed_in": "r²SCAN+U (U = 1 eV on V)", "starting_structure": "a measured one from the Crystallography Open Database"}, "values": {"plasma_frequency_eV": 0.83, "rms_fermi_velocity_1e5_m_per_s": 0.96, "resistivity_times_mean_free_path_1e-16_ohm_m2": 104, "lowest_plasma_frequency_eV": 0.18, "highest_plasma_frequency_eV": 1.3, "resistivity_times_mean_free_path_along_best_axis_1e-16_ohm_m2": 64.1, "resistivity_times_mean_free_path_along_worst_axis_1e-16_ohm_m2": 878, "spin_polarisation_of_current_percent": 100}, "ground_state": {"method": "r²SCAN+U", "program": "dft", "energy_above_hull_meV_per_atom": 53, "magnetic_order": "ferromagnetic", "kind_of_order_is_decided_in_this_method": false}, "notes_on_the_results": {"notes": ["The plasma frequency is 1.30 eV along b, 0.59 along a and 0.18 normal to the ab plane, with a root mean square of 0.83.", "The resistivity times λ is 64.1 × 10⁻¹⁶ Ω m² along b, 82.0 along a and 878 normal to the ab plane, with a harmonic mean of 104.", "The mean plasma frequency is 0.83 eV for the majority spin and 0.00 eV for the minority spin, which add in squares. In these sums the two spins have 0.32 and 0.00 states per eV and atom. With one relaxation time, the current's spin polarisation is 100%, in favour of the majority spin.", "A plasma frequency under 0.2 eV may be mostly the k-mesh's noise.", "The remaining notes are on the crystal's structure and ground state.", "The magnetic order is undecided, since the lowest states are too close to rank with confidence.", "The crystal comes out as a metal with its U, which suits insulators: a U favours moments, and an order of charges or orbitals that would open a gap can be missed."]}, "run_times": {"this_property": ["r²SCAN+U single point with band energies, 20 runs (21 atoms, 450 k-points, spin-polarised): from 40 s (bands at 111 k-points) to 3.4 min (bands at 641 k-points) on 16 vCPUs, summing to 27 min.", "BoltzTraP2, band interpolation and Boltzmann transport, 4 runs (21 atoms, 5 bands): from 4 s (111 irreducible k-points) to 21 s (1,876 irreducible k-points) on 4 vCPUs (AMD EPYC), summing to 36 s.", "BoltzTraP2, band interpolation and Boltzmann transport (21 atoms, 5 bands, 5,772 irreducible k-points): 4.9 min on 32 vCPUs (AMD EPYC).", "Together these used 9.8 vCPU-hours."]}}